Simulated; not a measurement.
{"material": "amorphous SiO₂/largely crystalline HfO₂ with an oxide layer of 75% P and 25% Nb", "family": "dipole layers between amorphous silica and largely crystalline hafnia", "design": {"dopant": "Nb", "codopant": "P", "share": 75}, "added_cations_1e14_per_cm2": {"Nb": 1.81, "P": 5.44}, "method": "Learned potentials made this structure. NEP89 quenched the two films, and PET-MAD relaxed them, and then, with every mass set to 25 u, melted the middle of the stack at 5000 K, held it at 3200 K for 4.5 ps, cooled it to 1400 K in 9 ps and then to 100 K, and relaxed it. r²SCAN at 500 eV (PAW, Γ point, dipole correction) then relaxed it for up to 12 steps, towards 0.12 eV/Å. Atoms tagged 0 stayed where the potentials put them, and those tagged 2 moved as one body. The undoped stacks' and crystalline oxides' values were calculated beforehand in the DFT code, with the same PAW files. A threshold shift is the vacuum step of a blank, which is the same stack with a layer of HfO₂, less this stack's. Each film's order is measured by the strongest Bragg peak of its outermost 12 cations, which is 1 in a perfect crystal. With only that many atoms, even a glass has a sizeable peak by chance. They are mostly atoms that are held during the melt, so either film can be less ordered nearer the layer. A cell counts only if a chain of bonds to oxygen joins the silica to the hafnia. By our own rule, a bond is within 1.25 times the sum of two covalent radii, or 3.1 Å for Ag, Cd, Hg, Tl, Pb, Bi and Po. This test wasn't applied to the blank's cells, or to those of the check against measurements. In trials with P alone, no chain of bonds joined the silica to the hafnia in 3 of 16 cells. The shift of such a cell is that of two separate faces with the oxide between them, and not of a bonded gate stack.", "check_against_measurements": "This method missed its check: for six elements, differences between mean shifts were 0.32 V off, where 0.25 was allowed and predicting no change gives 0.44. That supports a large change's direction, and not its size. The other quantities are unchecked. No measured shift was compared for Nb. No measured shift was compared for P.", "limits": "There is no silicon channel, gate metal or fixed charge, and the layer was put at the interface by hand. The potentials have no explicit long-range electrostatics. PET-MAD's energies favour large dipoles more than r²SCAN's do, so it probably exaggerates differences between layers. The slab's free faces can set its gap. The melt's height is fixed by an assumed volume for each oxide, which the added thickness mostly repeats.", "zero_of_the_shifts": "The blank only adds HfO₂ to HfO₂, which should shift nothing, yet its vacuum step lies 0.26 ± 0.05 V from that of the stack with no layer, for an unknown cause. So the zero of these shifts is unsure by about that much, and those from the blank were mostly more negative than the measured ones.", "threshold_shift_of_all_cells_V": {"mean": -0.595, "standard_error": 0.086, "cells": 114, "mean_from_the_stack_with_no_layer": -0.318}, "r2SCAN": {"vacuum_step_hafnia_less_silica_eV": 0.046, "slab_gap_eV": 2.974, "highest_filled_state_shares": {"O": 0.95, "Si": 0.0, "Hf": 0.05, "Nb": 0.0, "P": 0.0}, "lowest_empty_state_shares": {"O": 0.35, "Si": 0.02, "Hf": 0.04, "Nb": 0.59, "P": 0.01}, "threshold_shift_V": -1.871, "largest_force_left_eV_per_angstrom": 0.327, "dopants": {"Nb": {"effective_coordination_number": 3.98, "oxygen_bond_angstrom": 1.865, "share_of_its_oxygens_on_Si": 0.11, "share_of_its_oxygens_on_Hf": 0.78}, "P": {"effective_coordination_number": 3.84, "oxygen_bond_angstrom": 1.54, "share_of_its_oxygens_on_Si": 0.05, "share_of_its_oxygens_on_Hf": 0.68}}, "strongest_Bragg_peak_of_the_outermost": {"Hf": 1.0, "Si": 0.59}, "fewest_bonds_to_cut_to_part_the_films": 3, "Si_O_Si_bridges": 47, "oxygens_on_one_Si": 2, "O_O_bonds": 0}, "structure_from_the_learned_potentials": {"cell_angstrom": [10.5, 10.5, 30.0], "elements": "O Si O O O O O O Si Si O O O Si O O O Si O O Si O O O Si Si O Si Si Si Si O O O O O O Si Si O Si O Si O O O O O Si Si O O O Si O O O Si O O Si O Si O O Si Si O O O O O Hf O O O Hf O O O O O O O O O Hf O Hf O O O O O O O Hf O O O O O Hf O Hf O O O Hf O Hf Hf Hf O O O Hf O Hf Hf O O O Hf Hf O Hf O Hf O O Hf O O O Hf O Hf Hf Hf O Hf O O O O O Nb O O O P O O P O P O O O O P P O O O O O O Nb P O", "tags": "1100001100011111010100011011000110001000100101011100010010010101011010002121112222112222121221221112211112122222121211112112212221221111121221111111111111111111111111111111", "positions_angstrom": [[9.794, 3.782, 11.967], [0.75, 1.162, 9.151], [7.84, 9.416, 5.58], [8.157, 5.403, 7.37], [1.144, 0.239, 5.827], [3.814, 4.537, 5.568], [6.652, 8.743, 10.167], [6.914, 0.833, 9.533], [5.002, 1.686, 6.102], [2.759, 5.348, 6.53], [5.724, 2.92, 5.357], [4.24, 1.612, 12.074], [4.563, 10.317, 10.027], [4.319, 0.03, 11.644], [6.876, 9.47, 14.784], [7.469, 5.076, 11.552], [7.448, 3.324, 8.878], [9.08, 5.112, 11.306], [1.737, 1.59, 7.949], [2.854, 9.974, 12.179], [8.158, 5.497, 5.742], [0.932, 2.723, 5.629], [3.029, 6.828, 5.949], [9.313, 5.014, 9.705], [9.588, 8.164, 11.614], [9.995, 9.21, 8.633], [9.727, 8.516, 10.046], [0.536, 2.764, 11.734], [6.322, 9.556, 6.146], [4.019, 7.942, 6.564], [8.679, 4.283, 8.42], [5.492, 5.78, 9.825], [9.7, 6.544, 11.806], [1.177, 5.092, 6.429], [6.14, 9.698, 7.764], [0.122, 8.522, 5.584], [0.775, 1.188, 12.465], [4.744, 5.787, 8.426], [5.435, 4.437, 5.811], [9.903, 0.354, 8.682], [5.956, 5.655, 11.364], [5.652, 0.36, 5.486], [0.051, 3.935, 6.207], [4.885, 4.589, 11.994], [9.838, 3.474, 7.602], [5.478, 2.832, 10.287], [8.956, 8.503, 7.62], [1.436, 0.055, 10.145], [1.327, 10.252, 11.708], [6.286, 2.235, 9.01], [4.578, 7.365, 8.001], [5.369, 8.294, 5.732], [9.338, 4.465, 5.253], [6.585, 8.565, 11.794], [8.583, 6.984, 5.342], [2.973, 9.179, 6.474], [0.526, 2.43, 10.155], [1.333, 9.26, 6.431], [5.412, 1.902, 7.648], [3.442, 4.197, 14.161], [9.041, 8.372, 5.998], [5.552, 9.715, 12.335], [1.845, 1.586, 6.329], [8.158, 8.635, 12.235], [5.596, 4.886, 7.373], [5.194, 2.942, 11.881], [6.036, 9.975, 9.334], [3.397, 1.702, 5.92], [0.339, 9.074, 12.239], [3.217, 5.222, 8.113], [0.969, 8.95, 7.987], [6.674, 5.241, 5.112], [6.425, 7.714, 24.461], [7.774, 0.961, 16.207], [10.381, 5.975, 24.835], [1.768, 0.972, 20.241], [7.626, 9.26, 19.4], [9.289, 2.413, 21.166], [2.323, 9.471, 24.882], [5.128, 9.463, 24.831], [2.642, 4.216, 23.058], [10.422, 4.227, 22.871], [1.592, 2.726, 14.675], [3.939, 2.378, 21.149], [2.324, 5.965, 24.876], [7.898, 0.717, 23.07], [6.424, 0.714, 24.458], [7.57, 9.468, 24.888], [2.866, 2.424, 19.39], [10.428, 0.718, 22.874], [8.671, 2.478, 14.298], [10.374, 2.478, 24.825], [2.648, 0.716, 23.067], [5.001, 5.442, 18.557], [5.178, 7.708, 22.873], [7.9, 7.721, 23.077], [5.777, 6.671, 17.388], [3.206, 7.316, 19.612], [6.588, 2.763, 21.125], [5.171, 4.213, 22.865], [2.318, 2.47, 24.877], [3.814, 9.367, 21.132], [5.678, 1.068, 20.817], [8.969, 7.864, 19.324], [2.468, 9.529, 19.665], [10.43, 7.732, 22.882], [2.276, 8.944, 17.706], [7.894, 4.222, 23.065], [3.762, 5.965, 23.348], [7.565, 2.467, 24.876], [9.012, 5.971, 23.361], [1.174, 4.22, 24.454], [1.352, 0.807, 14.747], [5.177, 0.71, 22.87], [8.882, 9.84, 21.077], [5.127, 5.959, 24.827], [5.047, 7.722, 20.767], [6.872, 0.816, 19.08], [10.368, 7.297, 20.559], [8.249, 4.172, 20.7], [5.123, 2.466, 24.824], [4.62, 8.217, 16.614], [9.836, 2.277, 16.558], [1.18, 7.721, 24.465], [1.174, 0.72, 24.459], [4.256, 5.939, 21.317], [3.763, 9.466, 23.353], [7.57, 5.964, 24.886], [9.008, 2.471, 23.351], [6.729, 5.514, 20.778], [10.38, 9.479, 24.845], [3.758, 2.467, 23.347], [6.074, 7.901, 19.033], [2.956, 10.247, 15.11], [6.288, 9.55, 20.917], [6.29, 2.146, 17.658], [6.995, 3.784, 18.929], [6.42, 4.215, 24.453], [10.279, 0.682, 20.778], [9.016, 9.471, 23.365], [2.648, 7.719, 23.07], [5.186, 4.38, 20.418], [0.77, 9.17, 20.53], [9.222, 5.828, 21.286], [1.288, 0.813, 16.781], [1.838, 3.547, 12.357], [1.113, 5.22, 14.177], [3.645, 9.748, 16.818], [3.615, 0.436, 18.518], [1.002, 6.421, 19.003], [2.785, 4.604, 19.634], [1.914, 4.048, 13.885], [1.147, 2.768, 18.253], [5.084, 2.785, 16.074], [7.996, 4.479, 17.89], [7.668, 3.511, 16.737], [6.909, 10.015, 16.133], [5.927, 7.101, 12.092], [6.056, 2.923, 13.28], [9.246, 4.404, 18.755], [1.624, 6.192, 21.272], [9.002, 1.554, 15.365], [0.321, 1.661, 17.633], [5.706, 5.535, 15.496], [4.796, 2.68, 18.874], [10.013, 0.854, 18.635], [7.519, 9.19, 17.249], [5.601, 0.234, 16.678], [9.893, 0.349, 14.976], [5.238, 3.963, 14.73], [2.222, 6.056, 19.88], [7.662, 5.899, 17.481]]}, "structure_after_r2SCAN": {"cell_angstrom": [10.5, 10.5, 30.0], "elements": "O Si O O O O O O Si Si O O O Si O O O Si O O Si O O O Si Si O Si Si Si Si O O O O O O Si Si O Si O Si O O O O O Si Si O O O Si O O O Si O O Si O Si O O Si Si O O O O O Hf O O O Hf O O O O O O O O O Hf O Hf O O O O O O O Hf O O O O O Hf O Hf O O O Hf O Hf Hf Hf O O O Hf O Hf Hf O O O Hf Hf O Hf O Hf O O Hf O O O Hf O Hf Hf Hf O Hf O O O O O Nb O O O P O O P O P O O O O P P O O O O O O Nb P O", "tags": "1100001100011111010100011011000110001000100101011100010010010101011010002121112222112222121221221112211112122222121211112112212221221111121221111111111111111111111111111111", "positions_angstrom": [[9.781, 3.754, 11.972], [0.76, 1.169, 9.163], [7.84, 9.416, 5.58], [8.157, 5.403, 7.37], [1.144, 0.239, 5.827], [3.814, 4.537, 5.568], [6.576, 8.715, 10.186], [6.844, 0.813, 9.564], [5.002, 1.686, 6.102], [2.759, 5.348, 6.53], [5.724, 2.92, 5.357], [4.2, 1.564, 11.995], [4.484, 10.234, 10.044], [4.235, -0.025, 11.66], [7.139, 8.277, 14.721], [7.445, 5.018, 11.516], [7.448, 3.324, 8.878], [9.055, 5.066, 11.304], [1.737, 1.59, 7.949], [2.719, 10.025, 12.293], [8.158, 5.497, 5.742], [0.932, 2.723, 5.629], [3.029, 6.828, 5.949], [9.312, 5.0, 9.704], [9.552, 8.115, 11.589], [9.995, 9.21, 8.633], [9.7, 8.49, 10.024], [0.436, 2.629, 11.752], [6.322, 9.556, 6.146], [4.019, 7.942, 6.564], [8.679, 4.283, 8.42], [5.433, 5.744, 9.851], [9.662, 6.501, 11.805], [1.177, 5.092, 6.429], [6.14, 9.698, 7.764], [0.122, 8.522, 5.584], [0.36, 1.04, 12.23], [4.744, 5.787, 8.426], [5.435, 4.437, 5.811], [9.903, 0.354, 8.682], [5.921, 5.585, 11.392], [5.652, 0.36, 5.486], [0.051, 3.935, 6.207], [4.887, 4.484, 12.018], [9.838, 3.474, 7.602], [5.39, 2.838, 10.188], [8.956, 8.503, 7.62], [1.479, 0.029, 10.107], [1.193, 10.249, 11.661], [6.283, 2.226, 8.996], [4.578, 7.365, 8.001], [5.369, 8.294, 5.732], [9.338, 4.465, 5.253], [6.535, 8.512, 11.82], [8.583, 6.984, 5.342], [2.973, 9.179, 6.474], [0.568, 2.469, 10.127], [1.333, 9.26, 6.431], [5.412, 1.902, 7.648], [3.621, 3.395, 14.215], [9.041, 8.372, 5.998], [5.456, 9.64, 12.37], [1.845, 1.586, 6.329], [8.128, 8.624, 12.176], [5.596, 4.886, 7.373], [5.186, 2.867, 11.791], [5.976, 9.946, 9.349], [3.397, 1.702, 5.92], [0.377, 8.931, 12.17], [3.217, 5.222, 8.113], [0.969, 8.95, 7.987], [6.674, 5.241, 5.112], [6.693, 6.555, 24.464], [8.219, -0.378, 16.212], [10.649, 4.817, 24.837], [2.062, -0.13, 20.068], [7.907, 8.149, 19.406], [9.572, 1.243, 21.181], [2.591, 8.313, 24.885], [5.396, 8.304, 24.834], [2.91, 3.058, 23.061], [10.69, 3.068, 22.874], [2.134, 1.47, 14.441], [4.178, 1.274, 21.116], [2.592, 4.807, 24.878], [8.165, -0.442, 23.073], [6.691, -0.444, 24.461], [7.837, 8.309, 24.89], [3.062, 1.506, 19.423], [10.696, -0.44, 22.877], [8.762, 1.199, 14.28], [10.642, 1.32, 24.828], [2.915, -0.442, 23.069], [5.324, 4.331, 18.628], [5.446, 6.55, 22.876], [8.168, 6.563, 23.08], [6.193, 5.536, 17.507], [3.472, 6.227, 19.642], [6.805, 1.54, 21.098], [5.439, 3.054, 22.868], [2.585, 1.312, 24.879], [4.104, 8.256, 21.162], [5.869, -0.16, 20.796], [9.264, 6.766, 19.297], [2.764, 8.398, 19.666], [10.698, 6.574, 22.885], [2.523, 7.824, 17.714], [8.162, 3.064, 23.068], [4.03, 4.807, 23.351], [7.833, 1.309, 24.879], [9.28, 4.813, 23.364], [1.442, 3.061, 24.457], [1.815, -0.402, 14.816], [5.445, -0.449, 22.873], [9.165, 8.723, 21.046], [5.395, 4.8, 24.829], [5.311, 6.581, 20.802], [7.097, -0.344, 19.043], [10.602, 6.204, 20.594], [8.534, 2.981, 20.723], [5.39, 1.308, 24.826], [4.952, 6.962, 16.695], [10.166, 1.112, 16.43], [1.448, 6.563, 24.467], [1.442, -0.438, 24.462], [4.513, 4.787, 21.309], [4.031, 8.308, 23.356], [7.838, 4.806, 24.888], [9.275, 1.313, 23.354], [7.021, 4.318, 20.852], [10.647, 8.321, 24.848], [4.026, 1.308, 23.35], [6.439, 6.728, 19.143], [3.366, 9.026, 15.165], [6.588, 8.408, 20.95], [6.473, 0.948, 17.61], [7.211, 2.591, 18.952], [6.688, 3.057, 24.456], [10.597, -0.47, 20.778], [9.284, 8.313, 23.368], [2.916, 6.56, 23.072], [5.486, 3.23, 20.462], [1.074, 8.073, 20.598], [9.501, 4.67, 21.264], [1.639, -0.296, 16.797], [1.781, 3.124, 12.558], [1.196, 3.806, 14.952], [4.015, 8.492, 16.902], [4.224, -1.005, 18.602], [1.248, 5.38, 19.013], [2.993, 3.553, 19.604], [2.098, 3.016, 14.129], [1.409, 1.723, 18.151], [5.444, 1.632, 15.873], [8.264, 3.204, 17.925], [7.954, 2.219, 16.791], [7.22, 8.802, 16.082], [5.901, 7.039, 12.096], [6.24, 2.638, 13.017], [9.51, 3.091, 18.79], [1.869, 5.088, 21.285], [9.315, 0.324, 15.293], [0.609, 0.573, 17.585], [5.995, 4.491, 15.607], [4.901, 1.552, 18.681], [10.289, -0.214, 18.59], [7.711, 7.904, 17.201], [5.939, -0.922, 16.589], [10.311, -0.768, 14.827], [5.438, 3.035, 14.743], [2.454, 5.006, 19.891], [8.018, 4.632, 17.493]]}, "notes_on_the_results": {"note": "This is one small cell. Its step scatters from cell to cell by 0.6 to 1.2 V, depending on the layer, so only the mean of many is a prediction. A state's shares are as the DFT code divides it among the atoms, and another division would give other shares. In 30 of the 114 cells in the mean, cutting 3 bonds or fewer would part the two films. The other 84 have a mean shift of −0.62 ± 0.10 V."}, "run_times": ["melt and quench of 2 cells with the learned potential PET-MAD, 64 runs (172 atoms): 2,128 to 6,033 s each on 4 vCPUs (AMD EPYC, Intel Xeon).", "r²SCAN relaxation, 127 runs (172 atoms): 105 to 955 s each on 16 vCPUs (AMD EPYC, Intel Xeon).", "HSE06 single point, 3 runs (172 atoms): 422 to 523 s each on 16 vCPUs (AMD EPYC, Intel Xeon)."]}